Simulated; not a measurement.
{"formula": "C17H11AuClN5Pt", "space_group": "Cmc2_1", "property": "electric field gradients and quadrupole couplings", "method": {"name": "r²SCAN+rVV10", "program": "dft", "known_error": "These runs use's own PAW data, which differ from the ground state's."}, "notes": ["The gradients are for atoms at rest. Vzz is the tensor's principal value of largest size. A coupling is the size of eQVzz/h, for the isotope's tabulated quadrupole moment Q (Stone, IAEA, INDC(NDS)-0833, 2021). A site's number counts its element's sites in the structure's order.", "Spin–orbit coupling is left out, which can move the gradients at and beside Pt and Au. In our tests it moved some heavy elements' by next to nothing, and Bi's in Bi₂Se₃ by over half.", "Our tests had no ²H, and no ¹⁴N in a molecule. Where water or a CH₃, NH₃ or NH₄ group turns, a measured coupling is an average, and can be far smaller.", "The remaining notes are on the crystal's structure and ground state.", "With spin–orbit coupling a gap in r²SCAN+rVV10 is usually too narrow, so it needn't be nearer the real one than the gap without."], "caution": "Some of these results are doubtful; see the notes after them.", "values": {"sites": {"Pt": {"Vzz_1e21_V_per_m2": null}, "Au": {"Vzz_1e21_V_per_m2": -62.0, "asymmetry": 0.19, "Vzz_axis": "towards a neighbouring N", "isotope": "197Au", "quadrupole_coupling_size_MHz": 821, "highest_NQR_line_MHz": 413}, "C1": {"Vzz_1e21_V_per_m2": 3.34, "asymmetry": 0.96}, "C2": {"Vzz_1e21_V_per_m2": 3.4, "asymmetry": 0.13}, "C3": {"Vzz_1e21_V_per_m2": 4.11, "asymmetry": 0.03}, "C4": {"Vzz_1e21_V_per_m2": 3.53, "asymmetry": 0.21}, "C5": {"Vzz_1e21_V_per_m2": -2.63, "asymmetry": 0.59}, "C6": {"Vzz_1e21_V_per_m2": 3.21, "asymmetry": 0.95}, "C7": {"Vzz_1e21_V_per_m2": -7.65, "asymmetry": 0.02}, "C8": {"Vzz_1e21_V_per_m2": -2.48, "asymmetry": 0.64}, "C9": {"Vzz_1e21_V_per_m2": 3.64, "asymmetry": 0.19}, "C10": {"Vzz_1e21_V_per_m2": -2.55, "asymmetry": 0.48}, "C11": {"Vzz_1e21_V_per_m2": -7.58, "asymmetry": 0.02}, "C12": {"Vzz_1e21_V_per_m2": -2.54, "asymmetry": 0.68}, "C13": {"Vzz_1e21_V_per_m2": 3.46, "asymmetry": 0.31}, "C14": {"Vzz_1e21_V_per_m2": 4.05, "asymmetry": 0.06}, "C15": {"Vzz_1e21_V_per_m2": 3.66, "asymmetry": 0.2}, "C16": {"Vzz_1e21_V_per_m2": 3.35, "asymmetry": 0.23}, "C17": {"Vzz_1e21_V_per_m2": 3.79, "asymmetry": 0.03}, "N1": {"Vzz_1e21_V_per_m2": -3.23, "asymmetry": 0.2, "isotope": "14N", "quadrupole_coupling_size_MHz": 1.6, "highest_NQR_line_MHz": 1.28}, "N2": {"Vzz_1e21_V_per_m2": -2.99, "asymmetry": 0.29, "isotope": "14N", "quadrupole_coupling_size_MHz": 1.48, "highest_NQR_line_MHz": 1.22}, "N3": {"Vzz_1e21_V_per_m2": -3.85, "asymmetry": 0.13, "isotope": "14N", "quadrupole_coupling_size_MHz": 1.9, "highest_NQR_line_MHz": 1.49}, "N4": {"Vzz_1e21_V_per_m2": -2.6, "asymmetry": 0.43, "isotope": "14N", "quadrupole_coupling_size_MHz": 1.28, "highest_NQR_line_MHz": 1.1}, "N5": {"Vzz_1e21_V_per_m2": -3.74, "asymmetry": 0.1, "isotope": "14N", "quadrupole_coupling_size_MHz": 1.85, "highest_NQR_line_MHz": 1.43}, "H1": {"Vzz_1e21_V_per_m2": 2.67, "asymmetry": 0.05, "isotope": "2H", "quadrupole_coupling_size_MHz": 0.184, "highest_NQR_line_MHz": 0.141}, "H2": {"Vzz_1e21_V_per_m2": 2.61, "asymmetry": 0.06, "isotope": "2H", "quadrupole_coupling_size_MHz": 0.18, "highest_NQR_line_MHz": 0.138}, "H3": {"Vzz_1e21_V_per_m2": 2.72, "asymmetry": 0.05, "isotope": "2H", "quadrupole_coupling_size_MHz": 0.188, "highest_NQR_line_MHz": 0.144}, "H4": {"Vzz_1e21_V_per_m2": 2.72, "asymmetry": 0.08, "isotope": "2H", "quadrupole_coupling_size_MHz": 0.188, "highest_NQR_line_MHz": 0.145}, "H5": {"Vzz_1e21_V_per_m2": 2.57, "asymmetry": 0.07, "isotope": "2H", "quadrupole_coupling_size_MHz": 0.178, "highest_NQR_line_MHz": 0.137}, "H6": {"Vzz_1e21_V_per_m2": 2.56, "asymmetry": 0.07, "isotope": "2H", "quadrupole_coupling_size_MHz": 0.177, "highest_NQR_line_MHz": 0.135}, "H7": {"Vzz_1e21_V_per_m2": 2.47, "asymmetry": 0.08, "isotope": "2H", "quadrupole_coupling_size_MHz": 0.17, "highest_NQR_line_MHz": 0.131}, "H8": {"Vzz_1e21_V_per_m2": 2.72, "asymmetry": 0.03, "isotope": "2H", "quadrupole_coupling_size_MHz": 0.188, "highest_NQR_line_MHz": 0.143}, "H9": {"Vzz_1e21_V_per_m2": 2.72, "asymmetry": 0.07, "isotope": "2H", "quadrupole_coupling_size_MHz": 0.188, "highest_NQR_line_MHz": 0.145}, "H10": {"Vzz_1e21_V_per_m2": 2.67, "asymmetry": 0.05, "isotope": "2H", "quadrupole_coupling_size_MHz": 0.184, "highest_NQR_line_MHz": 0.14}, "H11": {"Vzz_1e21_V_per_m2": 2.66, "asymmetry": 0.08, "isotope": "2H", "quadrupole_coupling_size_MHz": 0.184, "highest_NQR_line_MHz": 0.142}, "Cl": {"Vzz_1e21_V_per_m2": 18.2, "asymmetry": 0.14, "isotope": "35Cl", "quadrupole_coupling_size_MHz": 36.0, "highest_NQR_line_MHz": 18.1}}}, "structure": {"cell": {"a": 6.308, "b": 13.207, "c": 19.86}, "sites": [["Pt", "4a", 0, 0.1423, 0.0012], ["Au", "4a", 0, 0.2971, 0.4756], ["C", "4a", 0, 0.003, 0.6197], ["C", "4a", 0, 0.0262, 0.6879], ["C", "4a", 0, 0.0517, 0.2347], ["C", "4a", 0, 0.1512, 0.212], ["C", "4a", 0, 0.1703, 0.1435], ["C", "4a", 0, 0.2082, 0.8549], ["C", "4a", 0, 0.2674, 0.6314], ["C", "4a", 0, 0.2719, 0.1146], ["C", "4a", 0, 0.28, 0.8039], ["C", "4a", 0, 0.3349, 0.9369], ["C", "4a", 0, 0.3507, 0.3227], ["C", "4a", 0, 0.3557, 0.009], ["C", "4a", 0, 0.3637, 0.1485], ["C", "4a", 0, 0.3818, 0.8208], ["C", "4a", 0, 0.4096, 0.8882], ["C", "4a", 0, 0.4494, 0.0408], ["C", "4a", 0, 0.4524, 0.1107], ["N", "4a", 0, 0.0926, 0.0976], ["N", "4a", 0, 0.2345, 0.9197], ["N", "4a", 0, 0.2734, 0.5727], ["N", "4a", 0, 0.2713, 0.0469], ["N", "4a", 0, 0.3258, 0.3792], ["H", "4a", 0, 0.0363, 0.2884], ["H", "4a", 0, 0.0613, 0.5813], ["H", "4a", 0, 0.1053, 0.7022], ["H", "4a", 0, 0.1277, 0.8452], ["H", "4a", 0, 0.2141, 0.2471], ["H", "4a", 0, 0.2569, 0.7515], ["H", "4a", 0, 0.3658, 0.2032], ["H", "4a", 0, 0.4399, 0.7823], ["H", "4a", 0, 0.4884, 0.9026], ["H", "4a", 0, 0.4745, 0.6357], ["H", "4a", 0, 0.4813, 0.5115], ["Cl", "4a", 0, 0.0125, 0.447]], "relaxed_in": "r²SCAN+rVV10", "starting_structure": "a measured one from the Crystallography Open Database"}, "ground_state": {"method": "r²SCAN+rVV10", "program": "dft", "energy_above_hull_meV_per_atom": 295, "magnetic_order": "none"}, "notes_on_the_results": {"notes": ["In 10²¹ V/m², Vzz comes out as +18.9 (asymmetry 0.12) at Pt. That isn't given as a value, since it's what is left of large parts that cancel, on which our codes have disagreed.", "By Löwdin's projections in the DFT code, Au's d orbitals hold 9.49 electrons, and dxy + dx²−y² − (dxz + dyz)/2 − dz² is +0.42, with z along the axis of Vzz. These counts move charge from anions to cations, so they compare only between sites with like neighbours, and to about 0.03 electron. A positive imbalance makes Vzz more positive, but uneven p orbitals, which aren't counted, often outweigh it.", "The gradient at Au is less sure than the known error says. Those of linear gold(I) were 11 to 38% too small, and those of square-planar gold(III) up to 1.9 mm/s off, most of all where the measured one is near zero.", "Where the asymmetry is near 1, Vzz's sign and axis say little.", "The remaining notes are on the crystal's structure and ground state.", "The ground state's band edges weren't searched for again with spin–orbit coupling, so its gap with that may be too wide.", "In our tests on crystals of molecules, so narrow a gap in r²SCAN+rVV10 was typically 25 to 40% narrower than HSE06's."]}, "run_times": {"this_property": ["r²SCAN+rVV10 single point with electric field gradients (72 atoms, 48 k-points): 3.0 min on 4 vCPUs (Intel Xeon).", "r²SCAN+rVV10 single point (72 atoms, 48 k-points): 58 s on 16 vCPUs (AMD EPYC).", "Together these used 27 vCPU-minutes."]}}